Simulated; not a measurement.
{"property": "capture of carriers at a defect's level", "host": "4H-SiC", "formula": "SiC", "space_group": "P6_3mc", "defect": "B on a site of Si next to B on a site of Si", "symbol": "B_Si–B_Si", "level": "(0/-1)", "lies_on": "the hexagonal site of Si and the hexagonal site of Si", "series": ["Capture at the levels of B_Si–B_Si in 4H-SiC", "Capture at the (0/-1) level of B_Si in 4H-SiC, alone and with a neighbouring defect"], "method": "Every value is calculated by DFT, and not measured, in our plane-wave PAW DFT code. Each is under its method's name: the screened hybrid HSE06; DD-r²SCAN, which is r²SCAN with a share of 1/ε∞ = 0.151 of unscreened exact exchange; the middle-range hybrid HISS; or plain r²SCAN, whose gap is too narrow. The cell has 160 sites, on r²SCAN's lattice, with a shifted 2×2×2 k-mesh and smooth cutoffs centred on 390 eV (HSE06, DD-r²SCAN, HISS and r²SCAN). Each charge's start came from a search of many sites, shapes and spins in r²SCAN and HSE06, on an earlier build. HSE06 relaxed those starts. To find two states that a downhill path joins, one charge's structure is then given the other charge and relaxed. Each method relaxed both states at those spins, and followed each along the line through the minima, with closed shells kept unpolarised. Lower electronic states were searched for at both minima's structures, and not at the other points. The points take a looser SCF tolerance than the default, which moved a test's energy by under 0.2 meV. Where the carrier leaves its orbital on the defect, the difference of the two curves is extended as a straight line. Levels have Kumagai and Oba's correction (Phys. Rev. B 89, 195205), and count from that method's own band edges. The ions beyond the cell are added, as a second vibration that a point charge displaces, to the relaxation energies, Huang–Rhys factors, light, barriers and cross-sections. Cross-sections follow Alkauskas, Yan and Van de Walle (Phys. Rev. B 90, 075202), on each method's anharmonic curves. All take HSE06's electron–phonon coupling with the bands within 26 meV of the edge, uncorrected for the cell's charge, and a point charge's Sommerfeld factor at HSE06's harmonic mean mass. That analysis is by our own code. There is no spin–orbit coupling, dispersion term, vibrational entropy or narrowing of the gap by vibrations.", "lab_check": {"result": "This kind missed most of the marks that were set before it was compared with measurements. Only its levels passed. The figures are HSE06's, mostly for Si, Ge and GaN, and no gate oxide or silicon nitride was checked.", "levels": "Passed in HSE06 and DD-r²SCAN, and missed in the other two. 55 of 57 were found, and missed by 0.13 eV on average (10% of the gap), and by up to 0.67. DD-r²SCAN's missed by 0.13, HISS's by 0.18 and r²SCAN's by 0.28. Differences within a host missed by 0.14 eV, which is 90% of their mean size, though those over 0.2 eV had the right sign in 93% of pairs. The only three in oxides (Ga₂O₃ and ZnO) were all about 0.4 eV too shallow (34 to 71% of their depth). HSE06's gaps of GaN and AlN are 8% too narrow, and the other hybrids' 5 to 16% too wide. Oxides' gaps may be further off.", "relaxation_energies": "Missed. 20 were too large by 0.17 eV on average (53% of the measured mean), as an offset and not a factor, and the other hybrids' were larger still. In GaN about 0.07 eV of that comes from how the measured ones are defined. Changes within a host were good to 28%, and those over 0.1 eV had the right sign in 96% of pairs. Ten phonon energies were 37% too low, largely as they leave out the ions beyond the cell.", "light": "Missed. All 16 energies were too low, by 0.45 eV on average (17%; DD-r²SCAN's missed by 12% and HISS's by 11%) and by up to 1.3 in ZnO, though changes over 0.2 eV within a host all had the right sign. Ten widths in GaN were within 11% on average, but their order was unreliable.", "cross_sections": "Missed badly. 30 of 44 got a value. The 16 that release under three times their relaxation energy were off by a median factor of 10, and by up to 10⁵. The other 14 were off by a median factor of about 6,000, and by up to 10¹⁰ or more, nearly all too low, as were all 7 at attractive centres.", "barriers": "Missed. The cross-sections' own had a value for only 11, which missed by 0.02 eV on average, or as much as their size. Of the 16 classical barriers on the curves, 8 were under 0.1 eV, and the rest were 0.12 to 2.3 eV. So a high barrier or a small cross-section here doesn't show that the real capture is slow."}, "known_error": "A random sample, of 69 levels of 25 defects, was repeated in HSE06 in a cell about twice as large, at one k-point. In gaps over 2 eV the levels moved by 0.3% of the gap on average, the relaxation energies by 1.5% of their mean and the barriers by 5% of theirs. In narrower gaps those were 1.3%, 7% and 27%, the last mostly in a few cases. Cross-sections typically moved under twofold, but at worst by over 10⁵ (in Ge). By the later, fuller set of those repeats, about one in nine distances between the minima, and one in seven Huang–Rhys factors, moved by 10% or more. Searching 26 crossings in all coordinates changed their barriers by about 20% of their mean, and lowered 5 by over 0.1 eV. In a small cell, VASP's HSE06 repeated 172 sums of the two relaxation energies to 0.3% of their mean in the wider gaps, and to 0.5% in the narrower. In one more it ended in another electronic state, and was 55% higher. A barrier that rests on an extended curve is rough. Searching 61 defects again, with three times the random moves, found a lower state at 7 of their 183 stable charges (4%).", "definitions": "Q is the mass-weighted distance along the straight line from the higher charge's minimum (x = 0) to the lower's (x = 1). A charge's relaxation energy is its energy at the other's structure above its own minimum. Its phonon energy is from the cell's curvature along Q about that minimum, and its Huang–Rhys factor counts the phonons in its relaxation. A barrier on the curves is the least classical energy at which the two states meet, with the carrier at its band's edge. Tunnelling or a crossing off the line can make a real activation energy far lower, and a repulsive centre's field adds to it. Marcus's is (released − λ)²/4λ, for the mean relaxation energy λ, where the two are within twofold. A capture is inverted if it releases more than the final charge's relaxation energy. Light's energies are vertical ones, between the level and that band's edge. They're given where they lie in the gap and both charges keep the carrier on the defect, and don't show that it glows. A width is at half height, for a Gaussian. It takes one vibration along the line for all those in the cell, and so is narrower than they would give wherever soft and stiff ones both take part. A cross-section is for direct capture by many phonons alone, into one final structure, and is the coefficient over √(3kT/m), with the density-of-states mass. It leaves out capture through excited or hydrogen-like states, other vibrations, Auger capture and light, so a real one can be far larger. The carrier is taken to be in its band, though many oxides trap holes by themselves. A host's atom between the sites, with an empty site beside it, has sometimes just swung aside by about 1 Å, with its bonds whole. A small v is a vacancy.", "band_gap_eV": {"HSE06": 3.14, "DD-r²SCAN": 3.5, "HISS": 3.68, "r²SCAN": 2.61}, "level_above_valence_band_eV": {"HSE06": 0.95, "DD-r²SCAN": 0.98, "HISS": 1.12, "r²SCAN": 0.58}, "distance_between_the_minima_u½Å": {"HSE06": 1.34, "DD-r²SCAN": 1.26, "HISS": 1.47, "r²SCAN": 1.04}, "longest_move_of_an_atom_Å": {"HSE06": 0.24, "DD-r²SCAN": 0.22, "HISS": 0.26, "r²SCAN": 0.19}, "part_of_each_relaxation_energy_from_ions_beyond_the_cell_eV": 0.09, "states": [{"charge": 0, "net_spin_μB": 0, "structure_in_HSE06": "One B lies on a 4-fold site of Si, with 4 C at 1.59 to 1.94 Å. One B lies 0.47 Å from a 4-fold site of Si, with 3 C at 1.63 to 1.64 Å. Those two atoms are 3.41 Å apart.", "relaxation_energy_eV": {"HSE06": 0.47, "DD-r²SCAN": 0.45, "HISS": 0.56, "r²SCAN": 0.33}, "phonon_energy_meV": {"HSE06": 41, "DD-r²SCAN": 43, "HISS": 39, "r²SCAN": 44}, "Huang_Rhys_factor": {"HSE06": 10.0, "DD-r²SCAN": 9.3, "HISS": 13.0, "r²SCAN": 6.2}}, {"charge": -1, "net_spin_μB": 1, "structure_in_HSE06": "One B lies on a 4-fold site of Si, with 4 C at 1.67 to 1.79 Å. One B lies 0.37 Å from a 4-fold site of Si, with 3 C at 1.65 to 1.66 Å. Those two atoms are 3.40 Å apart.", "relaxation_energy_eV": {"HSE06": 0.73, "DD-r²SCAN": 0.69, "HISS": 0.94, "r²SCAN": 0.49}, "phonon_energy_meV": {"HSE06": 56, "DD-r²SCAN": 59, "HISS": 60, "r²SCAN": 57}, "Huang_Rhys_factor": {"HSE06": 12.0, "DD-r²SCAN": 11.0, "HISS": 15.0, "r²SCAN": 7.8}}], "electron_capture": {"reaction": "B_Si–B_Si(0) + e⁻ → B_Si–B_Si(-1)", "centre": "neutral", "energy_released_eV": {"HSE06": 2.19, "DD-r²SCAN": 2.52, "HISS": 2.56, "r²SCAN": 2.03}, "barrier_rests_on_an_extended_curve_in": "HSE06, DD-r²SCAN, HISS and r²SCAN", "Marcus's_barrier_eV": {"HSE06": 1.05, "DD-r²SCAN": 1.65, "HISS": 1.1, "r²SCAN": 1.59}, "emitted_light_eV": {"HSE06": 1.46, "DD-r²SCAN": 1.82, "HISS": 1.62, "r²SCAN": 1.54}, "its_width_at_0_K_eV": {"HSE06": 0.54, "DD-r²SCAN": 0.53, "HISS": 0.63, "r²SCAN": 0.45}, "absorbed_light_that_frees_the_carrier_eV": {"HSE06": 2.66, "DD-r²SCAN": 2.97, "HISS": 3.12, "r²SCAN": 2.36}, "direct_multiphonon_cross_section_at_300_K_cm²": {"HSE06": 1.3e-19, "DD-r²SCAN": 5.1e-22, "HISS": 3.4e-19, "r²SCAN": 7.8e-22}, "its_range_among_the_hybrids_in_decades": 2.8, "in_HSE06": {"coupling_eV_per_u½Å": 0.024, "coupling_taken_at": "B_Si–B_Si(-1)", "Sommerfeld_factor_at_300_K": 1.0, "coefficient_at_300_K_cm³_per_s": 2.6e-12, "cross_section_cm²": {"150 K": 1.9e-20, "450 K": 8.2e-19}, "its_activation_energy_near_300_K_eV": 0.11}}, "hole_capture": {"reaction": "B_Si–B_Si(-1) + h⁺ → B_Si–B_Si(0)", "centre": "attractive", "energy_released_eV": {"HSE06": 0.95, "DD-r²SCAN": 0.98, "HISS": 1.12, "r²SCAN": 0.58}, "barrier_on_the_curves_eV": {"r²SCAN": 0.08}, "Marcus's_barrier_eV": {"HSE06": 0.05, "DD-r²SCAN": 0.07, "HISS": 0.05, "r²SCAN": 0.02}, "emitted_light_eV": {"HSE06": 0.48, "DD-r²SCAN": 0.53, "HISS": 0.56, "r²SCAN": 0.25}, "its_width_at_0_K_eV": {"HSE06": 0.36, "DD-r²SCAN": 0.36, "HISS": 0.39}, "absorbed_light_that_frees_the_carrier_eV": {"HSE06": 1.68, "DD-r²SCAN": 1.68, "HISS": 2.06, "r²SCAN": 1.07}, "doubts_on_the_cross_section": "A value over 2.6e-14 cm² passes what s-wave scattering allows at 300 K, so it only shows that the capture is very fast.", "direct_multiphonon_cross_section_at_300_K_cm²": {"HSE06": 5.8e-14, "DD-r²SCAN": 2.7e-14, "HISS": 3.8e-14, "r²SCAN": 3e-13}, "its_range_among_the_hybrids_in_decades": 0.3, "in_HSE06": {"coupling_eV_per_u½Å": 0.12, "coupling_taken_at": "B_Si–B_Si(0)", "Sommerfeld_factor_at_300_K": 13.0, "coefficient_at_300_K_cm³_per_s": 5.3e-07, "cross_section_cm²": {"150 K": 9.5e-14, "450 K": 5.2e-14}, "its_activation_energy_near_300_K_eV": -0.01}}, "agreement_between_methods": {"the_level_lies": {"in the gap's lower half": "HSE06, DD-r²SCAN, HISS and r²SCAN"}, "the_lower_barrier_on_the_curves_is": {"the hole's": "HSE06, DD-r²SCAN and r²SCAN", "neither, within 0.05 eV or both too high": "HISS"}, "the_electron's_capture_is": {"inverted": "HSE06, DD-r²SCAN, HISS and r²SCAN"}, "the_hole's_capture_is": {"inverted": "HSE06, DD-r²SCAN, HISS and r²SCAN"}, "range_of_λ_among_the_hybrids_as_percent_of_its_mean": 27}, "atoms_in_HSE06": {"orbital_that_takes_the_carrier": "By Löwdin's projections at x = 0.5 and one k-point, which can make like atoms differ, it has 49% on C1 (mostly p) and 13% on C7 (mostly p), and 4% on the half of the atoms that is furthest from the defect.", "columns": "atom | place at x = 0, in Å from the defect's middle | move to x = 1, in Å | moments at x = 0 and 1, in μB | Bader charges likewise", "nearest_atoms": ["B1 | 0.80 -1.50 -0.04 | -0.05 -0.11 -0.07 | 0.00 0.02 | 1.77 1.76", "B2 | -0.80 1.50 0.04 | 0.00 -0.10 -0.03 | 0.00 0.05 | 1.86 1.81", "C1 | -0.57 -1.20 -0.77 | -0.09 0.23 0.03 | 0.00 0.48 | -1.91 -2.12", "C2 | 0.60 1.91 -0.68 | 0.01 0.00 0.00 | 0.00 0.03 | -2.72 -2.73", "C3 | -2.22 1.92 -0.67 | 0.00 -0.01 -0.01 | 0.00 0.02 | -2.73 -2.73", "C4 | -0.81 1.13 1.63 | 0.00 -0.01 0.01 | 0.00 0.03 | -2.71 -2.72", "C5 | 2.18 -0.77 -0.69 | -0.01 -0.01 -0.01 | 0.00 0.01 | -2.70 -2.69", "C6 | 0.75 -1.59 1.66 | -0.01 -0.02 -0.01 | 0.00 0.01 | -2.69 -2.69", "C7 | 0.67 -3.31 -0.75 | 0.07 0.01 0.04 | 0.00 0.05 | -2.31 -2.64", "Si1 | 2.26 -4.21 -0.10 | 0.00 -0.03 -0.01 | 0.00 0.01 | 2.81 2.83", "Si2 | -2.31 -1.68 -0.09 | 0.01 0.06 -0.01 | 0.00 0.05 | 2.83 2.84"]}, "curves_in_HSE06": {"columns": "x | Q in u½Å | the cell's energy in eV above its own minimum, of B_Si–B_Si(0) | of B_Si–B_Si(-1). Brackets mark a point that the curve leaves out, as one charge's electrons are changing their state there or before it, and a dash one that wasn't obtained.", "points": ["-2.79 | -3.74 | 2.665 | –", "-2.09 | -2.81 | 1.429 | –", "-1.34 | -1.80 | 0.586 | (2.813)", "-0.62 | -0.83 | 0.129 | 1.561", "0.00 | 0.00 | 0.000 | 0.642", "0.25 | 0.34 | 0.023 | 0.370", "0.50 | 0.67 | 0.093 | 0.167", "0.75 | 1.01 | 0.212 | 0.042", "1.00 | 1.34 | 0.381 | 0.000", "1.46 | 1.95 | 0.812 | 0.143", "1.93 | 2.60 | 1.430 | 0.593", "2.44 | 3.28 | (2.264) | 1.376", "3.03 | 4.07 | – | 2.401"]}, "host_crystal": {"primitive_cell_Å": ["3.0779 0.0000 0.0000", "-1.5390 2.6655 0.0000", "0.0000 0.0000 10.0772"], "supercell_matrix": [[0, 4, 0], [2, -1, -1], [-5, -2, 0]], "nearest_image_Å": 12.3, "means_over_directions_in_r²SCAN": {"optical_permittivity": 6.64, "static_permittivity": 10.0, "mean_longitudinal_optical_phonon_meV": 121}, "masses_of_one_band_and_valley_in_HSE06": {"electron": {"density_of_states": 0.35, "harmonic_mean": 0.34}, "hole": {"density_of_states": 1.6, "harmonic_mean": 0.68}}}, "run_times": ["HSE06 relaxation and search for lower electronic states in our DFT code, 3 runs (160 atoms): 24 to 30 s each on one H100.", "HSE06 in our DFT code: both charges' relaxations, the points of both curves, and the searches for lower electronic states (160 atoms): 152 s on one H100.", "HSE06 relaxation of the perfect supercell, and band edges in the primitive cell, in our DFT code (160 atoms): 12 s on one H200.", "HSE06 electron–phonon couplings with the band edges in our DFT code (160 atoms): 106 s on one H100.", "DD-r²SCAN in our DFT code: both charges' relaxations, the points of both curves, and the searches for lower electronic states (160 atoms): 213 s on one H100.", "DD-r²SCAN relaxation of the perfect supercell, and band edges in the primitive cell, in our DFT code (160 atoms): 15 s on one H100.", "HISS in our DFT code: both charges' relaxations, the points of both curves, and the searches for lower electronic states (160 atoms): 197 s on one H100.", "HISS relaxation of the perfect supercell, and band edges in the primitive cell, in our DFT code (160 atoms): 33 s on one H200.", "r²SCAN in our DFT code: both charges' relaxations, the points of both curves, and the searches for lower electronic states (160 atoms): 874 s on 32 vCPUs (AMD EPYC 9755).", "r²SCAN relaxation of the perfect supercell, and band edges in the primitive cell, in our DFT code (160 atoms): 17 s on 32 vCPUs (AMD EPYC)."]}